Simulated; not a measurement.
{"formula": "La3Au3Bi4", "space_group": "I-43d", "property": "band gap", "method": {"name": "HSE06, without phonons or spin–orbit coupling, but for the values that name the coupling", "program": "dft", "known_error": "In our tests on 56 compounds of Tl, Pb or Bi, HSE06 without spin–orbit coupling missed the measured gap by 0.5 eV on average, and was usually too wide."}, "notes": ["HSE06's band edges were sought on its k-mesh, at points where the ground state's bands lie at or near their edges, and where its own levels pointed to a narrower gap. So a place that symmetry doesn't fix is usually taken from those bands, and is only rough.", "The change that spin–orbit coupling makes to the gap is from HSE06 made self-consistent with it.", "In our tests on 16 gaps under 4 eV, HSE06 with the coupling was 0.2 eV narrower than measured on average, and it can be 1 eV narrower in an ionic crystal.", "Coordinates of k are in the reciprocal axes of the conventional cell.", "The remaining notes are on the crystal's structure and ground state.", "The ground state's band edges weren't searched for again with spin–orbit coupling, so its gap with that may be too wide. The ground state's two gaps alone don't show whether spin–orbit coupling has inverted the bands."], "caution": "Some of these results are doubtful; see the notes after them.", "structure": {"cell": {"a": 10.334}, "sites": [["La", "12a", 0.375, 0, 0.25], ["Au", "12b", 0.875, 0, 0.25], ["Bi", "16c", 0.0874, 0.0874, 0.0874]], "relaxed_in": "r²SCAN+rVV10", "starting_structure": "a calculated one from the Materials Project"}, "values": {"band_gap_eV": 0.77, "gap_type": "indirect, but nearly direct", "valence_top_at": "near k = (0.44, 0, 0)", "conduction_bottom_at": "near k = (0.58, 0, 0)", "least_direct_gap_eV": 0.8, "least_direct_gap_at": "near k = (0.58, 0, 0)", "band_gap_with_spin_orbit_eV": 0.52, "gap_type_with_spin_orbit": "indirect", "least_direct_gap_with_spin_orbit_eV": 0.6}, "ground_state": {"method": "r²SCAN+rVV10", "program": "dft", "energy_above_hull_meV_per_atom": 0, "band_gap_eV": 0.59, "band_gap_with_spin_orbit_eV": 0.39, "magnetic_order": "none"}, "notes_on_the_results": {"notes": ["At their nearest, the two edges' k-points lie 0.08 Å⁻¹ apart.", "In so narrow a gap the coupling may have inverted the bands, which this calculation doesn't check."]}, "run_times": {"this_property": ["HSE06 single point with band energies, 2 runs (20 atoms, bands at 3 k-points): 46 s (2×2×2 k-mesh) and 1.8 min (3×3×3 k-mesh) on 16 vCPUs (AMD EPYC).", "HSE06+SOC single point with band energies (20 atoms, 3×3×3 k-mesh, bands at 2 k-points): 30 min on 8 vCPUs (AMD EPYC).", "Together these used 4.7 vCPU-hours."]}}